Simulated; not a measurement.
{"material": "amorphous Sb₃₈Ge₂₇S₃₅", "family": "infrared chalcogenide glasses", "design": {"base": "Ge", "second": "Sb", "second_percent": 38, "third": "S", "third_percent": 35, "fourth": null, "fourth_percent": 0}, "nominal_atomic_percent": {"Ge": 27.0, "S": 35.0, "Sb": 38.0}, "method": "A learned potential (a NEP) cooled 6 melts of about 100 atoms (starting temperature 1200 K) at 0.7 K/ps, under 0.3 GPa, and another, PET-MAD, annealed them. r²SCAN+rVV10 then relaxed each glass's atoms and volume at 0 K. The melts were cooled under a load, which was chosen to bring six trial glasses near their measured densities. So fast a quench leaves more disorder than a real glass has, and the composition may really crystallise or unmix. The cells were relaxed in r²SCAN+rVV10 at one k-point, without spin, first by VASP and then more tightly by our DFT code, which moved a cell's atoms by up to 0.12 Å. The density, the neighbours, the spectrum and HSE06's levels are our DFT code's, of the cells as it left them. The moduli, the formation energy and any dielectric constant are VASP's, of the cells as VASP had left them. A cell counts as relaxed if no force is over 0.15 eV/Å. A learned potential proposes how the ions follow a strain or a field, and directions in which it slides are pinned. That can leave one cell's modulus a fifth too high. The moduli are Voigt's averages, an upper bound. Neighbours are counted within 0.4 Å of the sum of their covalent radii but not across four-membered rings, and their means are over the atoms. The mean bond length averages each kind of bond's median. The formation energy is from the elements' crystals and molecules, whose runs had their own cutoff and k-meshes, with no correction. The electrons' responses are plain r²SCAN's. The spectrum is our DFT code's, of independent electrons on a 2×2×2 mesh, with the empty bands raised by HSE06's shift. Tauc's line is fitted where α is 100,000 to 400,000 per cm. The index is at 1550 nm, from that spectrum alone. The index leaves out the defects' absorption, below the Tauc gap or under 0.25 eV in r²SCAN. A nearly gapless cell's index can be a fifth from the others'. In plain r²SCAN the mean gap of the cells is 0.49 eV at Γ, but 0.23 eV on the spectrum's mesh, so a gap at Γ can overstate a cell's band gap.", "check_against_measurements": {"summary": "Against measurements on chalcogenide films and glasses, this method's mean error, and its root-mean-square error in a change, were: density 3% low and 4% (32 cases, and 1 with no value); Young's modulus 14% low and 20% (32 cases); index 7% high and 11% (18 cases); dielectric constant κ 4% high and 24% (8 cases, and 2 with no value); Tauc gap 22% low and 29% (27 cases). Over amorphous materials of all sorts, they were 1% high and 2% for 50 bond lengths, and 1% high and 13% for 53 coordination numbers. Between like materials the Tauc gap did no better than predicting no change. There were too few cases to judge dielectric constant κ. No formation energy or thermal conductivity was compared. The check didn't have our DFT code's relaxation, spectra and levels, so the errors with those are untested.", "properties": {"density": {"bar": "met", "least_change_taken_as_resolved": "10%"}, "Young's modulus": {"bar": "missed, with an error in a change of 20%, against a bar of 13% and 44% for predicting no change", "least_change_taken_as_resolved": "22%"}, "refractive index": {"bar": "missed, with an error in a change of 11%, against a bar of 3.5% and 22% for predicting no change", "least_change_taken_as_resolved": "13%"}, "mean bond length": {"bar": "missed, with an error in a change of 2.7% among films, against a bar of 2% and 22% for predicting no change", "least_change_taken_as_resolved": "4%"}, "mean coordination number": {"bar": "missed, with an error in a change of 13% (15% among films), against a bar of 10% and 69% for predicting no change", "least_change_taken_as_resolved": "17%"}}, "failed": {"Tauc gap, between like materials": "an error in a change of 29%, against a bar of 9% and 24% for predicting no change"}}, "density_g_per_cm3": {"mean": 4.685, "standard_error": 0.014, "cells": 6}, "youngs_modulus_gpa": null, "refractive_index": null, "tauc_gap_ev": {"mean": 0.568, "standard_error": 0.074, "cells": 6}, "mean_coordination": {"mean": 2.947, "standard_error": 0.014, "cells": 6}, "mean_bond_length_angstrom": {"mean": 2.55, "standard_error": 0.003, "cells": 6}, "formation_energy_ev_per_atom": {"mean": -0.057, "standard_error": 0.003, "cells": 6}, "reuss_lower_bound_on_youngs_modulus_gpa": null, "neighbours": {"Ge": {"Ge": {"number": 0.691, "median_distance_angstrom": 2.501}, "S": {"number": 1.944, "median_distance_angstrom": 2.279}, "Sb": {"number": 1.136, "median_distance_angstrom": 2.696}}, "S": {"Ge": {"number": 1.5, "median_distance_angstrom": 2.279}, "Sb": {"number": 0.633, "median_distance_angstrom": 2.492}}, "Sb": {"Ge": {"number": 0.807, "median_distance_angstrom": 2.696}, "S": {"number": 0.583, "median_distance_angstrom": 2.492}, "Sb": {"number": 1.719, "median_distance_angstrom": 2.903}}}, "spectrum": {"note": "Near and below the gap it includes the defect states that so fast a quench leaves. There one cell's transition can dominate, and so coarse a mesh can exaggerate it. Points that those lowest transitions dominate are left out.", "photon_energy_ev": [0.1, 1.1, 1.6, 2.1, 2.6, 3.1, 3.6], "epsilon_2": [0.0, 6.21, 9.194, 11.662, 13.21, 13.428, 13.311]}, "each_cells_hse06_gap_between_levels_at_gamma_ev": [0.537, 0.641, 0.805, 0.5, 1.022, 0.655], "hse06_shift_of_the_spectrum_ev": 0.274, "each_cells_refractive_index": [4.232, null, 4.12, null, 4.011, 4.23], "notes_on_the_results": {"why_null": "Values of refractive_index and each_cells_refractive_index that aren't known to be sound are left out. Values of youngs_modulus_gpa and reuss_lower_bound_on_youngs_modulus_gpa that aren't known to be sound are left out.", "remarks": ["Cell 1 gave no response to a field. The electrons didn't reach self-consistency.", "Cell 2 gave no response to a field. As VASP had left it, its gap in r²SCAN is under 0.25 eV on the spectrum's finer mesh, which is too narrow for a finite field, and its response is left out.", "Cell 3 gave no response to a field. The electrons didn't reach self-consistency.", "Cell 4 gave no response to a field. As VASP had left it, its gap in r²SCAN is under 0.25 eV on the spectrum's finer mesh, which is too narrow for a finite field, and its response is left out.", "HSE06's highest filled and lowest empty levels at Γ may be a defect's.", "HSE06's shift is how much further apart it puts the six levels on each side of the gap, on average, than r²SCAN does.", "Tauc's line is fitted to the cells' mean r²SCAN spectrum of independent electrons, raised by HSE06's shift, where α is 100,000 to 400,000 cm⁻¹.", "The cells that have a spectrum have a mean density of 4.685 g/cm³."]}, "run_times": ["melt and quench on a learned NEP in LAMMPS, and an anneal on PET-MAD-S 1.6, 6 runs (100 atoms): 1,308 to 1,355 s each on 4 vCPUs (AMD EPYC).", "r²SCAN+rVV10 relaxation in our DFT code, 6 runs (100 atoms): 53 to 234 s each on 8 vCPUs (AMD EPYC, Intel Xeon).", "r²SCAN optical spectrum and HSE06 levels in our DFT code, 6 runs (100 atoms): 81 to 272 s each on 16 vCPUs (AMD EPYC, Intel Xeon)."]}